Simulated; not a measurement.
{"formula": "CaAuZn2Al", "space_group": "Imm2", "property": "optical response and colour of a metal", "method": {"name": "r²SCAN", "program": "dft", "known_error": "In our tests on 21 metals, its reflectance near 633 nm missed the measured one by 4 percentage points in the median, but by 19 to 28 in copper, TiN and AuAl₂, and in an earlier test by 38 in VN."}, "notes": ["The spectrum is that of independent particles, without local fields or spin–orbit coupling. The free electrons' damping isn't calculated, but taken as 0.1 eV. The transitions between bands are smeared by 0.1 eV, and their lifetimes, which would smooth peaks and dips, are left out.", "A reflectance is a flat surface's at normal incidence, and the colour is that of its mirror reflection in daylight. They and ε are means over polarisations. The film is free-standing and has that mean ε, and the sunlight is AM1.5G. The sphere is far smaller than the wavelength, and a value for a range is a mean over photon energy.", "r²SCAN puts the filled d bands of Au too high, so any transitions from them begin too low, in a true metal by some tenths of an eV.", "The lowest plasmon is taken as the first energy at which ε₁ rises through zero with an ε₂ under 2, or under 5 if that zero is sharp. The strongest peak of energy loss can lie far higher. Over 8 eV ε₁ often grazes zero, so the plasmon can be many eV wide, and another zero could have counted. Its energy hasn't been tested against measurement."], "values": {"unscreened_plasma_energy_of_free_electrons_eV": 6.59, "least_unscreened_plasma_energy_over_polarisations_eV": 6.09, "polarisation_of_plasmon_and_onset": "along a", "lowest_plasmon_eV": 11.11, "interband_onset_eV": null, "reflectance_percent": {"450 nm": 55, "550 nm": 74, "633 nm": 74, "650 nm": 73}, "permittivity_at_633_nm": {"ε1": -16, "ε2": 16}, "interband_ε2": {"0.5 eV": 56, "0.75 eV": 26, "1 eV": 26, "1.25 eV": 23, "1.5 eV": 19, "2 eV": 15, "3 eV": 7.6, "5 eV": 5.1}, "plasmonic_quality_−ε1/ε2_at_633_nm": 0.99, "colour_CIELAB": {"L*": 88, "a*": -5, "b*": 13, "C*": 14}, "sunlight_absorbed_by_an_opaque_piece_percent": 27, "daylight_through_a_10_nm_film_percent": 31, "width_of_hyperbolic_range_eV": 0.0, "absorption_of_a_small_sphere_in_water_um2_per_um3": {"400 to 700 nm": 23, "700 to 1350 nm": 4.2}, "mean_interband_ε2_from_800_to_2500_nm": 26}, "structure": {"cell": {"a": 4.111, "b": 4.186, "c": 11.274}, "sites": [["Ca", "2a", 0, 0, 0], ["Au", "2a", 0, 0, 0.3868], ["Zn", "2a", 0, 0, 0.6135], ["Zn", "2b", 0, 0.5, 0.2436], ["Al", "2b", 0, 0.5, 0.7487]], "relaxed_in": "r²SCAN", "starting_structure": "a calculated one from the Alexandria database"}, "ground_state": {"method": "r²SCAN", "program": "dft", "energy_above_hull_meV_per_atom": 48, "magnetic_order": "none"}, "notes_on_the_results": {"notes": ["The free electrons' plasma energy is 6.59 eV (7.1 along a, 6.5 along b and 6.1 along c). The plasmon is given for light polarised along a, where the crystal conducts best. With the transitions between bands, the lowest plasmon lies at 11.11 eV, where that polarisation's ε₁ rises through zero and ε₂, with the free electrons' part, is 0.98.", "For light polarised along a, the ε₂ of the transitions between bands is already over 1 at 0.3 eV, the lowest energy that is looked at, so no onset is given. A clear window, in which it stays under 1 just above the plasmon, is looked for only where the plasmon lies under 5 eV.", "At 633 nm, by axis, ε is −20 + 11i along a, −12 + 18i along b and −16 + 18i along c. Depending on the polarisation, it reflects 82% along a, 67% along b and 72% along c, a contrast of 15 points.", "The absorption of a small sphere of it in water has no strong, clear peak between 0.5 and 5 eV, but rises to 100 μm² per μm³ by 5 eV. The sphere's plasmon needs ε₁ near −3.5 and a small ε₂."]}, "run_times": {"this_property": ["r²SCAN single point with independent-particle optics (5 atoms, 648 k-points, 324-point k-mesh for the optics, 64 bands, k·p interpolation between the k-points): 98 s on 4 vCPUs (AMD EPYC)."]}}